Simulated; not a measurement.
{"formula": "Zr3Au2Al7", "space_group": "R-3m", "property": "relaxed structure and formation energy", "method": {"name": "r²SCAN", "program": "our DFT code", "known_error": "On alloys and other crystals with few anions or none in our tests, it missed measured formation enthalpies by 0.05 eV per atom and volumes by 1.5% on average. Its competing phases and elements may have used any of our builds. Put on one zero, their energies agreed within 0.13 meV per atom in nine of ten, but about one magnetic run in fifty ended in another state."}, "notes": ["A learned potential took the relaxation's first steps, and DFT finished it. No distortion of lower symmetry was looked for, except any that an order of spins or orbitals brings, so the crystal may be unstable against one.", "The values with spin–orbit coupling rest on a further run, with no atom moved. All the others leave it out. In our tests on six compounds, our DFT code and VASP differed by 0.01 eV per atom on average in the coupling's effect on the formation energy.", "The hull is built from a list of measured and predicted phases of these elements, in the same method. Most of those were relaxed by a learned potential and then loosely by DFT, which in a few left the potential's cell as it was.", "In our tests the cohesive energies of 22 transition metals missed by 0.4 eV per atom on average, and a compound carries its elements' errors in proportion.", "The states at the Fermi level are averaged over about 0.1 eV.", "A label such as Zr1 counts that element's sites, in the structure's order.", "The formation energy is relative to ω-Zr (lower in r²SCAN than its usual form), fcc Au and fcc Al.", "Our list of phases has no other structure of this formula, so none was compared."], "structure": {"cell": {"a": 5.351, "c": 25.277}, "sites": [["Zr", "3a", 0, 0, 0], ["Zr", "6c", 0, 0, 0.1429], ["Au", "6c", 0, 0, 0.3345], ["Al", "3b", 0, 0, 0.5], ["Al", "18h", 0.1634, 0.8366, 0.2484]], "relaxed_in": "r²SCAN", "before_relaxation": {"source": "a calculated one from the Alexandria database", "space_group": "R-3m", "cell": {"a": 5.369, "c": 25.488}, "sites": [["Zr", "3a", 0, 0, 0], ["Zr", "6c", 0, 0, 0.1432], ["Au", "6c", 0, 0, 0.3345], ["Al", "3b", 0, 0, 0.5], ["Al", "18h", 0.1633, 0.8367, 0.2479]]}}, "values": {"formation_energy_eV_per_atom": -0.541, "energy_above_hull_meV_per_atom": 81, "cohesive_energy_eV_per_atom": 4.63, "band_gap_eV": 0.0, "states_at_fermi_level_per_eV_per_atom": 0.31, "unenhanced_sommerfeld_coefficient_mJ_per_K2_per_mol_of_atoms": 0.72, "density_g_per_cm3": 6.81, "volume_Å3_per_atom": 17.41, "magnetic_order": "none", "formation_energy_with_spin_orbit_eV_per_atom": -0.553, "band_gap_with_spin_orbit_eV": 0.0, "states_at_fermi_level_with_spin_orbit_per_eV_per_atom": 0.31, "dimensions_of_bonding": 3, "is_polar": false, "nearest_neighbours_Å": {"Al–Al": 2.6, "Au–Al": 2.64, "Zr–Al": 3.05, "Zr–Au": 3.09}, "neighbours": {"Zr1": "6 Au at 3.09 Å, 12 Al at 3.43 Å and 2 Zr at 3.61 Å", "Zr2": "12 Al (6 at 3.05, 3 at 3.07 and 3 at 3.15 Å) and 4 Zr (3 at 3.31 and 1 at 3.61 Å)", "Au": "6 Al (3 at 2.64 and 3 at 2.65 Å), 3 Zr at 3.09 Å and 3 Au at 3.09 Å", "Al1": "6 Al at 2.60 Å and 6 Zr at 3.15 Å [icosahedron]", "Al2": "5 Al (1 at 2.60, 2 at 2.62 and 2 at 2.73 Å), 2 Au at 2.64 and 2.65 Å and 5 Zr (2 at 3.05, 1 at 3.07 and 2 at 3.43 Å) [icosahedron]"}, "lowest_mixture_of_other_formulas": [{"formula": "Zr2AuAl5", "space_group": "Cmmm", "share_of_atoms": 0.5, "formation_energy_eV_per_atom": -0.61, "structure_is_from": "our own calculations"}, {"formula": "Zr2AuAl3", "space_group": "R-3m", "share_of_atoms": 0.375, "formation_energy_eV_per_atom": -0.683, "structure_is_by_analogy": true}, {"formula": "AuAl2", "space_group": "Fm-3m", "share_of_atoms": 0.125, "formation_energy_eV_per_atom": -0.483, "structure_is_from": "the Materials Project"}], "energy_above_that_mixture_meV_per_atom": 81}, "notes_on_the_results": {"notes": ["No lower state came from starting with parallel or opposed spins."]}, "run_times": {"relaxation_and_ground_state": ["The learned potential PET-MAD, first guess at the structure, which DFT may not use (12 atoms): 12 s on 4 vCPUs (AMD EPYC).", "Our DFT code, r²SCAN single point, 7 runs (12 atoms): from 10 s (200 k-points, light settings) to 22 s (500 k-points) on 4 vCPUs (Intel Xeon), summing to 1.9 min.", "Our DFT code, r²SCAN single point, 3 runs (24 atoms, spin-polarised, light settings): from 10 s (98 k-points) to 28 s (100 k-points) on 16 vCPUs (Intel Xeon), summing to 64 s.", "Our DFT code, r²SCAN relaxation, 2 runs (12 atoms): 6 s (196 k-points, 5 steps) and 8 s (500 k-points, 4 steps) on 16 vCPUs (AMD EPYC).", "Our DFT code, r²SCAN single point with band energies (12 atoms, 256 k-points, bands at 150 k-points): 9 s on 16 vCPUs (Intel Xeon).", "Our DFT code, r²SCAN single point with density of states (12 atoms, 108 k-points, 864-point k-mesh for the density of states): 7 s on 16 vCPUs (Intel Xeon).", "Our DFT code, r²SCAN+SOC single point with density of states (12 atoms, 108 k-points, 864-point k-mesh for the density of states): 31 s on 16 vCPUs (Intel Xeon).", "Together these used 42 vCPU-minutes."]}}